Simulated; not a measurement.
{"property": "migration barrier, by several methods", "host": "YOF", "host_structure": "rhombohedral", "defect": "interstitial C", "charge": 4, "unpaired_electrons": 0, "definition": "The highest point of the lowest path that was found on which the guest can travel without end in at least one direction, counted from the defect's lowest form (a form is a relaxed local minimum), at a fixed charge and spin. As for diffusion in equilibrium, the path needn't pass through that form, though a guest that starts there has to get out of it first. The guest may take a host atom's site while that atom stays beside it (within 3.3 Å for the lowest form, unless the path has a lower one, and about 4.7 Å on the way, or 0.3 Å more in the larger cell). It leaves out the energy to form the defect, and any trapping at others. That path is r²SCAN's, for travel within the (0 0 1) plane. A rough first look in r²SCAN tried the charges +4, +2, 0 and −2. This one was taken as the lowest of those over part of the gap. It needn't be the stable one at a given Fermi level.", "in_every_method": "The structures are r²SCAN's, in fixed supercells on the host's r²SCAN lattice, and the other methods' values are at those. A method shares the doubts of those that it builds on. There is no zero-point, thermal or spin–orbit term, and the two functionals have no added dispersion term. The values are for supercells with no spin polarisation, and a state with opposite moments on two parts of the defect can be lower. A charged cell has a uniform background, and no correction, which would nearly cancel in a barrier.", "check_against_measurements": "The only measured barriers of interstitials in oxides were of H, Li and He in TiO₂, SnO₂ and In₂O₃. The methods agreed far better with each other than with those. The search can miss a lower form or path, which no later method would mend, and a measured barrier can include trapping or be along a harder direction.", "methods": [{"method": "r²SCAN", "program": "dft", "how": "Plane-wave PAW DFT, on the host's r²SCAN lattice, with the supercell fixed and all atoms free. Forms were relaxed from many starts and joined by climbing-image elastic bands, in r²SCAN at 420 eV, in 96 sites with one mean-value k-point. The search then went on from its low forms and hops in 288 sites with the Γ point. In all it took 206 relaxations and 173 bands in r²SCAN. r²SCAN's barrier is from single points on the deciding structures, at 520 eV with one mean-value k-point. Those runs were made earlier, and aren't among the times below.", "known_error": "It missed 5 measured barriers in oxides by 0.42 eV on average (at worst 1.16 too low).", "doubts": ["Some of these results are doubtful; see the notes after them."], "barrier_eV": 1.39, "notes_on_the_results": {"doubts": ["In r²SCAN a form with the displaced host atom further from the guest, or the host further rearranged, lies up to 0.2 eV below the lowest compact form. It isn't the zero here, so the barrier may be too low by that much, or the defect may break up before it travels.", "In r²SCAN the search met a form with two or more host atoms on other elements' sites, 1.8 eV under the path's top. It doesn't follow such forms, and a path through them could be lower."]}}, {"method": "HSE06", "program": "dft", "how": "r²SCAN's value, plus the change from r²SCAN to HSE06 in self-consistent single points, in 96 sites at 520 eV with one mean-value k-point.", "known_error": "It missed 5 measured barriers in oxides by 0.44 eV on average (at worst 1.17 too low).", "doubts": ["Some of these results are doubtful; see the notes after them."], "barrier_eV": 1.35, "notes_on_the_results": {"doubts": ["r²SCAN's value in the smaller cell, where this and the later corrections are taken, differs from the larger cell's by 0.26 eV."]}}, {"method": "RPA+ on r²SCAN's orbitals", "program": "dft", "how": "r²SCAN's value, plus the change from r²SCAN to exact exchange with random-phase correlation and a local short-range correction, evaluated once on r²SCAN's orbitals. That is for the whole cell of 96 sites at 500 eV, without the cores' correlation, at the one k-point (½, ½, 0).", "known_error": "It missed 5 measured barriers in oxides by 0.47 eV on average (at worst 1.16 too low). Another k-point moved its change by up to 0.24 eV in a test with a small gap, and by 0.03 or less in four others.", "barrier_eV": 1.44, "each_run_with_its_scf": ["26.9 minutes on 32 vCPUs, with 25 GiB", "23.3 minutes on 32 vCPUs, with 25 GiB"]}, {"method": "RPA+ on HSE06's orbitals", "program": "dft", "how": "HSE06's value, plus the change from HSE06 to exact exchange with random-phase correlation and a local short-range correction, evaluated once on HSE06's orbitals. That is for the whole cell of 96 sites at 500 eV, without the cores' correlation, at the one k-point (½, ½, 0).", "known_error": "It missed 5 measured barriers in oxides by 0.47 eV on average (at worst 1.16 too low). Other k-points moved its change by up to 0.05 eV in five hops in Si and Ge.", "barrier_eV": 1.44, "each_run_with_its_scf": ["28.5 minutes on 32 vCPUs, with 31 GiB", "29.8 minutes on 32 vCPUs, with 31 GiB"]}, {"method": "CCSD(T) embedded in RPA+", "program": "dft", "how": "The value in RPA+ on HSE06's orbitals, plus the change when coupled cluster with singles, doubles and perturbative triples replaces it for a region around the defect, in the same cell and at the same k-point. It keeps about 8 to 11 virtual natural orbitals for each occupied one, with an MP2 correction for more. The rest of the crystal stays in RPA+.", "known_error": "It missed 5 measured barriers in oxides by 0.46 eV on average (at worst 1.13 too low). A larger region or more virtual orbitals moved it by up to 0.03 eV in five simple closed-shell hops.", "why_null": "It wasn't run, since a region of whole shells, with all the nearest neighbours of the atoms that change, would have over about 48 occupied orbitals, the limit that was set for these machines' memory.", "barrier_eV": null}], "structures": {"about": "r²SCAN's places in the smaller cell, in Å, of the atoms near the change, at the minimum and then at the saddle, where like atoms are paired by nearness. The saddle needn't lie beside the minimum, so the arrows needn't show a single hop, and an atom's periodic image may be nearer to the guest than the place that is shown.", "unit_cell_ang": [[3.796, 0.0, 0.0], [-1.898, 3.288, 0.0], [0.0, 0.0, 18.905]], "supercell_ang": [[-7.593, -4.384, -6.302], [0.0, 8.767, -6.302], [7.593, -4.384, -6.302]], "atoms": ["C 0.00 0.00 0.00 → -0.19 -1.09 1.59", "O -1.77 -1.02 2.57 → -1.24 -1.47 2.32", "O 0.81 0.47 -0.85 → 2.25 1.21 0.98", "O 2.12 -0.97 2.51 → 0.94 -0.79 2.19", "F 2.25 1.30 0.97 → 0.59 0.35 -0.96", "F 4.02 0.16 4.28 → 3.30 -0.31 3.95", "O -0.97 0.73 0.44 → -1.09 0.54 1.09", "O 0.15 -1.20 0.44 → 0.01 -1.80 0.47", "Y 2.16 1.24 3.30 → 2.12 1.39 3.21", "Y 4.05 -2.06 3.20 → 4.20 -2.19 3.28", "Y 0.22 -2.01 3.31 → 0.23 -2.32 3.77", "Y 4.19 2.42 0.35 → 4.07 2.35 0.36", "Y 2.47 -1.02 0.27 → 2.23 -0.86 0.10", "Y -2.15 -1.24 0.36 → -2.09 -1.10 -0.02", "Y 0.25 0.14 -3.18 → 0.26 0.16 -3.19", "Y 0.35 2.65 0.27 → 0.33 2.27 0.35", "Y -3.67 -2.12 3.26 → -3.72 -2.14 3.22", "Y -1.63 1.20 3.31 → -1.60 1.29 3.27", "Y 3.95 0.01 6.68 → 3.93 0.07 6.70", "Y 5.96 1.24 3.20 → 6.00 1.26 3.12", "F 0.22 2.71 -2.10 → 0.20 2.53 -2.11", "F 2.46 -1.16 -2.10 → 2.28 -1.06 -2.18", "F 0.24 0.14 4.16 → -0.01 -0.03 4.41", "F 4.00 -2.08 5.59 → 4.09 -2.04 5.67", "F 2.03 1.17 5.57 → 2.05 1.23 5.61", "F 2.24 3.41 -0.62 → 2.16 3.43 -0.69", "F 4.08 0.23 -0.62 → 4.06 0.12 -0.74", "O 4.04 2.33 2.64 → 4.06 2.34 2.72", "F 5.96 1.20 5.76 → 5.56 1.15 5.40", "F -1.63 -0.94 -1.91 → -1.61 -0.91 -2.14", "O 5.92 -0.93 2.66 → 5.92 -0.94 2.71", "O 0.23 2.32 2.51 → 0.23 2.35 2.66", "F -1.63 -3.25 4.30 → -1.70 -3.25 4.39", "F 2.06 -3.16 4.25 → 2.23 -3.05 4.28", "F -3.63 0.21 4.30 → -3.34 -0.01 4.01", "O 4.17 -2.10 0.90 → 3.88 -1.96 1.08", "O -3.86 -2.23 0.96 → -3.72 -2.05 0.95", "O 0.21 -3.98 2.39 → 0.27 -4.11 2.60", "O 2.13 1.23 -3.63 → 2.14 1.24 -3.67"]}, "run_times": ["r²SCAN single point, in the DFT code, 2 runs (97 atoms): 13 s each on 16 vCPUs (AMD EPYC).", "HSE06 single point, in the DFT code, 2 runs (97 atoms): 59 to 62 s each on 16 vCPUs (AMD EPYC).", "RPA+ single point on r²SCAN's orbitals, in the DFT code, 2 runs (97 atoms): 1,400 to 1,616 s each on 32 vCPUs (AMD EPYC).", "RPA+ single point on HSE06's orbitals, in the DFT code, 2 runs (97 atoms): 1,711 to 1,787 s each on 32 vCPUs (AMD EPYC)."]}